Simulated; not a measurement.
{"formula": "Ag2PbAuCl6", "space_group": "P-1", "property": "magnetic ground state among collinear orders", "method": {"name": "r²SCAN+rVV10", "program": "dft", "known_error": "On insulators without a U in our tests, it told rightly whether a magnet has a net moment or is an antiferromagnet in 124 of 135, missed measured ordered moments by 0.4 μB on average, and gave an order to 9 of 22 that really have none. Its competing phases and elements may have used any of our builds. Put on one zero, their energies agreed within 0.13 meV per atom in nine of ten, but about one magnetic run in fifty ended in another state."}, "notes": ["The moments are spins alone, and a site's is that within a sphere whose radius is about 0.4 of its atom's shortest bond.", "A label such as Cl2 counts that element's sites, in the structure's order.", "The values with spin–orbit coupling rest on a further run, with no atom moved and the spins started along c. All the others leave it out.", "Without a U, the gap in r²SCAN+rVV10 of a compound with moments on an open d shell can be several times too narrow."], "caution": "Some of these results are doubtful; see the notes after them.", "values": {"magnetic_order": "antiferromagnetic", "kind_of_order_is_decided_in_this_method": true, "net_moment_μB_per_formula_unit": 0.0, "site_moments_μB": {"Au": [0.41, -0.41], "Cl2": [0.1, -0.1], "Cl3": [0.09, -0.09]}, "with_spin_orbit": {"sizes_of_spin_moments_μB": {"Au": 0.4}}, "without_it_on_the_same_k_points": {"sizes_of_spin_moments_μB": {"Au": 0.41}}, "list_of_orders": [{"order": "the ground state's order (spins opposed in all of the Au–Au pairs at 6.55 Å, all at 6.78 Å and none at 7.09 Å)", "energy_meV_per_magnetic_atom": -12.5}, {"order": "spins opposed in all of the Au–Au pairs at 6.55 Å, none at 6.78 Å and none at 7.09 Å", "energy_meV_per_magnetic_atom": -11.5}, {"order": "spins opposed in none of the Au–Au pairs at 6.55 Å, all at 6.78 Å and all at 7.09 Å", "energy_meV_per_magnetic_atom": -8.7}, {"order": "spins opposed in none of the Au–Au pairs at 6.55 Å, none at 6.78 Å and all at 7.09 Å", "energy_meV_per_magnetic_atom": -7.3}, {"order": "parallel spins", "energy_meV_per_magnetic_atom": 0}]}, "structure": {"cell": {"a": 6.55, "b": 7.093, "c": 6.776, "alpha": 110.74, "beta": 115.49, "gamma": 90.6}, "sites": [["Ag", "2i", 0.1962, 0.551, 0.4106], ["Pb", "1a", 0, 0, 0], ["Au", "1e", 0.5, 0.5, 0], ["Cl", "2i", 0.0967, 0.2354, 0.4778], ["Cl", "2i", 0.2663, 0.7109, 0.1586], ["Cl", "2i", 0.4372, 0.2532, 0.1506]], "relaxed_in": "r²SCAN+rVV10", "starting_structure": "a calculated one from the Alexandria database"}, "ground_state": {"method": "r²SCAN+rVV10", "program": "dft", "energy_above_hull_meV_per_atom": 93}, "notes_on_the_results": {"notes": ["By their coarse meshes of k-points, the list's energies can be several meV off.", "Spins are opposed in all of the Au–Au pairs at 6.55 Å and in all at 6.78 Å. The spins form alternating (1 0 −1) layers, 5.5 Å apart. With its spins parallel, the net moment is 1.00 μB per formula unit, which counts the spin outside the spheres too.", "This is the lowest state found from nine collinear starts. The list's distances and energies, per Au, are from rougher runs with fewer k-points, on the structure relaxed from parallel spins. With the full k-points, and relaxed only where that promised a gain, this state lies 12.7 meV per Au below parallel spins. Relaxing this order promised next to no gain, so its structure is the one to which the parallel start relaxed. The list leaves out further states, from −5.3 up."]}}